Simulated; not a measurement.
{"formula": "CuZn2SnSe4", "space_group": "I-42m", "property": "Bader charges", "method": {"name": "r²SCAN+rVV10, with Bader's analysis of the density", "program": "our DFT code", "known_error": "In our tests on over 100 crystals, our DFT code's and VASP's mean charges of an element differed by 0.01 e in the median, and by about 0.3 e at most, in perchlorates, where our DFT code's match a calculation with all the electrons."}, "notes": ["A Bader charge is not an oxidation state: in a salt it's usually smaller, and in an alloy it also counts how the atoms share the space.", "Our own script averages the atoms' charges, and gives any maximum of the density on a bond between two like atoms of a non-metal or metalloid to those atoms.", "Electrons between the atoms, as in an electride, count as an atom's unless the density has a maximum there.", "The values leave out spin–orbit coupling."], "structure": {"cell": {"a": 5.761, "c": 11.641}, "sites": [["Cu", "2a", 0, 0, 0], ["Zn", "4d", 0, 0.5, 0.25], ["Sn", "2b", 0, 0, 0.5], ["Se", "8i", 0.2237, 0.2237, 0.1322]], "relaxed_in": "r²SCAN+rVV10", "starting_structure": "a calculated one from the Alexandria database"}, "values": {"mean_charges_e": {"Cu": 0.42, "Zn": 0.81, "Sn": 1.01, "Se": -0.76}, "mean_basin_volumes_Å3": {"Cu": 15.3, "Zn": 14.9, "Sn": 25.5, "Se": 30.6}}, "ground_state": {"method": "r²SCAN+rVV10", "program": "our DFT code", "energy_above_hull_meV_per_atom": 106, "magnetic_order": "none"}, "run_times": {"this_property": ["Our DFT code, r²SCAN+rVV10 single point with Bader charges (8 atoms, 432 k-points): 55 s on 4 vCPUs (Intel Xeon)."]}}